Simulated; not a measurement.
{"formula": "Mg3Ni", "space_group": "P4_2/mnm", "property": "electric field gradients and quadrupole couplings", "method": {"name": "r²SCAN", "program": "our DFT code", "known_error": "In our tests on 74 crystals, 83 quadrupole couplings of various elements lay typically 10% from the measured ones, and within 25% four times in five, though small ones can be far off."}, "notes": ["The gradients are for atoms at rest. Vzz is the tensor's principal value of largest size. A coupling is the size of eQVzz/h, for the isotope's tabulated quadrupole moment Q (Stone, IAEA, INDC(NDS)-0833, 2021). A site's number counts its element's sites in the structure's order.", "The gradient at Ni is less sure than the known error says. In our repeats of gradients over 0.3 × 10²¹ V/m² that passed our other checks, our DFT code's and VASP's sizes differed by over a quarter at 17 of 48 sites of Ni and 12 of 44 of Ir, against 4% of all others."], "caution": "Some of these results are doubtful; see the notes after them.", "structure": {"cell": {"a": 6.688, "c": 6.995}, "sites": [["Mg", "4c", 0, 0.5, 0], ["Mg", "8j", 0.1658, 0.1658, 0.2473], ["Ni", "4f", 0.3738, 0.3738, 0]], "relaxed_in": "r²SCAN", "starting_structure": "a calculated one from the Alexandria database"}, "values": {"sites": {"Mg1": {"Vzz_1e21_V_per_m2": -2.88, "asymmetry": 0.24, "Vzz_axis": "at right angles to c (towards a neighbouring Ni)", "isotope": "25Mg", "quadrupole_coupling_size_MHz": 13.9, "highest_NQR_line_MHz": 4.11}, "Mg2": {"Vzz_1e21_V_per_m2": -2.97, "asymmetry": 0.56, "Vzz_axis": "towards a neighbouring Ni", "isotope": "25Mg", "quadrupole_coupling_size_MHz": 14.3, "highest_NQR_line_MHz": 4.07}, "Ni": {"Vzz_1e21_V_per_m2": -1.5, "asymmetry": 0.19, "isotope": "61Ni", "quadrupole_coupling_size_MHz": 5.87, "highest_NQR_line_MHz": 2.95}}}, "ground_state": {"method": "r²SCAN", "program": "our DFT code", "energy_above_hull_meV_per_atom": 36, "magnetic_order": "none"}, "notes_on_the_results": {"notes": ["At Ni, a coarser mesh of k-points may change the gradient by up to a quarter, or by 0.04 × 10²¹ V/m² where it is small."]}, "run_times": {"this_property": ["Our DFT code, r²SCAN single point with electric field gradients (16 atoms, 588 k-points): 16 s on 16 vCPUs (AMD EPYC).", "Our DFT code, r²SCAN single point with electric field gradients (16 atoms, 288 k-points): 32 s on 4 vCPUs (AMD EPYC).", "Together these used 6.4 vCPU-minutes."]}}